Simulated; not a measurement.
{"film": "Mo", "face": "Mo(110)", "precursor": "MoBr4", "co_reactants": ["B2H6"], "about": "A calculated cycle of thermal atomic layer deposition (ALD), in growth on one face of the film itself, so it says nothing of nucleation on another material. Its values are calculated, and use a measurement only where they say so. The precursor and the process may never have been tried, and volatility wasn't calculated. * marks an adsorbed species, (g) a gas and (s) a solid. Formulas show which atoms are joined, and no multiple bonds.", "caveat": "In rev-vdW-DF2's tests of this slab with Cl, CO and an adatom, a finer k-mesh than the energies' moved an energy of adsorption by up to 0.03 eV (1.5%), a wider cell (where the site was the same) by 0.02 eV (0.8%), and more held layers by 0.02 eV (0.9%), where the percentages are of those energies' mean size.", "series": ["Thermal ALD on Mo(110) with B2H6, in which the metal's precursor changes", "Thermal ALD on Mo(110) from MoBr4, in which the co-reactant changes", "Thermal ALD from MoBr4 and B2H6, in which the film or its face changes"], "conditions": "MoBr4 at 10 Pa for 2 s, then B2H6 at 100 Pa for 10 s, each followed by 5 s in vacuum. Single BH3 units are in equilibrium with larger molecules, which are taken to land as such units with no barrier.", "method": {"slab": "The slab was cut from the crystal at rev-vdW-DF2's lattice (a = 3.149 Å), and is 6.7 Å thick, with its lowest 50% of atoms held.", "dft": "Plane-wave PAW DFT in our DFT code. Each adsorbed fragment and each step was calculated alone on a slab about 11 to 14 Å wide. Learned potentials proposed poses and paths, and rev-vdW-DF2 gave the structures and the adsorbates' harmonic vibrations. r²SCAN+rVV10, optB88-vdW and RPBE are single points on those. optB88-vdW is close kin to rev-vdW-DF2, so their agreement shows little. RPBE has no dispersion, and can leave a molecule unbound on those structures, which acts as a false barrier to its landing, so its kinetics means little for bulky precursors.", "network": "The steps were listed by rule: the loss of each ligand, the scissions of small fragments, chosen transfers of H and of ligands, and the ways to volatile products. A step outside that list may be faster. A metal complex or silane that any of our cycles doses is taken only in the pose in which it lands, even where a step makes it on the face. Some have a form that is lower by 0.2 to about 2 eV, so such a step can be far too slow.", "rates": "Harmonic transition-state theory, on the adsorbates' own modes less a saddle's lowest, with those under 50 cm⁻¹ raised to that, and ideal gases with their full entropy. There's no tunnelling, and equivalent paths count once. Diffusion and a molecule's landing in its adsorbed state are assumed to have no barrier. An atom joins or leaves a solid, with no barrier, as a bare adatom. On a flat face a lone one usually lies well above the solid, so the last ligand may leave more easily at a real step or island. A metal atom can also do so with one of the face's O, as at a kink, and in a further run with one halogen. Either can give etching, which may or may not be real. Where DFT's layers of a compound film's own elements, or of Al or Zn, gather into islands, atoms also pass straight between those and the solids, which can speed etching as well as growth, though a step's values are a lone adatom's. Other atoms first have to leave theirs.", "simulation": "Our own mean-field rate equations, with 15 sites a nm² and nothing fitted to measurements, ran from the clean face for up to 100 cycles. Residues can go on building up for thousands, so even a growth that isn't marked as still changing may later fall, or stop. By-products never return, one with a metal, Si or B but no C or H leaves no faster than its vapour pressure in that functional allows (where it isn't also a reactant, and the calculated solids and 100 Pa of O2 can make it up; RPBE's is often many powers of ten above the others', and can give false etching), and the face keeps its structure. In a cycle, residues stay on top and block the face, and a solid that their chemical potentials favour is only noted. The precursor was also run by itself, on the steps that all its cycles on this face share, and once more with its metal's carbides, nitrides, oxides and phosphides free to grow and one atomic layer of the film within reach. Any carbon of its own can also become graphite, with no barrier, in a third such run, and in no other. In those three its own O, and its N except on a nitride, are crowded as its other fragments are. No other solid has a surface of its own, so the model can miss the growth of an oxide that ends a real window. The cycles ended sooner only where they repeated exactly, or were very slow to integrate. Any others are marked as still changing if their deposit varied by over 5% plus 0.005 atoms a nm² in the last 30, unless they swing. A swing's mean can depend on the time steps. Si or B that nothing takes up stays adsorbed, so its dose limits itself by assumption. Bare foreign adatoms that are under 1e-20 a site name no solid, unless the face also holds islands of them, or bare carbon chains.", "crowding": "A fragment's binding weakens as in DFT's layers of it, or of one with the same two or more atoms other than H, and steeply beyond the densest, which a small cell can make too sharp for a large ligand. Any other, and NH3, is raised by the layer's spreading pressure times its van der Waals footprint, and if it's volatile by at most its binding. Any attraction in DFT's layers is left out, unless single atoms gather into islands. A gas with a calculated vapour pressure counts as volatile above 1e-4 Pa, a sharp switch that can itself start or stop the growth. Only this cycle's own layers lend their curves, so another cycle on this face may crowd the same fragment differently. A molecule that may lie on top of the layer takes almost no room, so one that evaporates slowly can pile up past a layer. A metal complex's saddle is raised as its reactants are, and any other by the mean of its two sides. There are no hydrogen bonds between unlike species, so NH3 and H2O are hindered too much. In 5678 of our rev-vdW-DF2 calculations of a fragment or a saddle in a layer of another, made after this rule was chosen, the mean rise was 0.52 eV, and 0.80 eV by this rule, whose mean error was 0.50 eV (77% of the rises' mean size). 40% of those layers were of O, CO, Cl or F, and 75% on pure metals. A full layer can jam, since a step's products need their whole size in it, which can give a false lack of growth. Growth can be very sensitive to those sizes: making one residue 7% smaller cut one cycle's a hundredfold, and giving fragments that differ only in H their own sizes, in place of one, moved some onsets by over 200 K, in several functionals alike. The model also assumes that H crowds only H, that bare metal atoms crowd only each other, that a co-reactant's own O, N, halogen, Si, B, Al or Zn species crowd only each other (but for O beside a halide or oxide precursor), and that all the rest crowd each other. In DFT's layers those groups do crowd each other. The assumption stands in for a real layer's defects and for reactions on top of it, so the groups' amounts can add up to more than a real face holds. One further run has a single group. B with one or two H or halogens and no layer of its own is assumed to be crowded as B is, since by its footprint a full layer of B could never leave."}, "checks_against_measurements": ["This model missed our pass mark against published processes (70% of each outcome right, and temperatures within 50 K, better than guessing their median and 75% in order). So did an earlier version, whose cases guided its changes. It ran at its own doses, on flat faces, and is fitted to no case, but wasn't built blind to any. Growth counted, self-limited or not, at any temperature that the paper tried, unless one foreign solid stayed favoured. The figures are rev-vdW-DF2's. Its new cases are too few for a pass. Of 6 processes that grew the metal, it grew it in 3, but all of those are just old cases with one more dose. In 6 that grew an oxide or a nitride, it grew no metal, but nothing else either. For 7 precursors, its temperatures of decomposition were a mean 219 K from the published ones (42% of the absolute temperature; +162 K with its sign), or 120 K (23%; +40 K) if their carbon can become graphite, against 85 K for guessing their median. Many of the published ones are only upper bounds, and one is disputed. On the old cases, which are no test of the changes, it grew the metal in 19 of the 24 that did (RPBE in 4, and rev-vdW-DF2 in 2 if every adsorbate crowds every other), and wrongly in 3 of the 11 that didn't. It was off by 78 K (16%; +58 K) in 18 lowest reported temperatures of growth, against 47 K for guessing, and by 267 K (50%; +255 K) in 8 of decomposition, or 126 K (24%; +37 K) with graphite, against 86 K. Temperatures outside 50 to 650 °C count as those ends, and without graphite 9 of the 15 precursors didn't decompose below 650 °C. Most of the processes that grew the metal burn the ligands of Ru, Rh or Ir, and none confirms the model's growth from a chloride, or of a silicide or an aluminide.", "Against the tabulated enthalpies of 26 whole reactions of 12 precursors (halides, carbonyls and RuO₄), for each molecule of precursor, the mean absolute error was 1.57 eV (47% of the mean size) in rev-vdW-DF2, 1.59 (47%) in r²SCAN+rVV10, 1.94 (57%) in optB88-vdW and 1.76 (52%) in RPBE. Every one was too far uphill in every method, so the methods' spread doesn't show this error. VASP repeated three of them in all but RPBE, and was a further 0.05 to 0.36 eV uphill (2% to 13% of the error). In rev-vdW-DF2, 93 differences between them of over 0.3 eV (5.1 on average) were 15% off, and 95% had the right sign. So rev-vdW-DF2 missed our pass mark (0.5 eV and 15%). For 3 that burn two precursors' ligands, the mean absolute error was 5.53 eV (8.9% of the mean size) in rev-vdW-DF2, 4.46 (7.1%) in r²SCAN+rVV10, 5.67 (9.1%) in optB88-vdW and 4.88 (7.8%) in RPBE. So rev-vdW-DF2 missed our pass mark (the same).", "Against 15 barriers of small molecules on Ru, Rh, Ir and NiAl, derived from measurements (three are those of functionals that match molecular beams, one of them RPBE), the mean absolute error was 0.41 eV (46% of the mean size) in rev-vdW-DF2, 0.50 (55%) in r²SCAN+rVV10, 0.35 (39%) in optB88-vdW and 0.16 (18%) in RPBE. On average rev-vdW-DF2 put the 7 from the gas 0.56 eV (77%) too low, the 5 splittings on the surface 0.29 eV (31%) too low and the 3 recombinations 0.28 eV (22%) too high. In rev-vdW-DF2, 29 differences between them of over 0.2 eV (0.87 on average) were 58% off, and 86% had the right sign. So rev-vdW-DF2 missed our pass mark (0.2 eV and 25%, with differences under 50% off and 85% right in sign). RPBE met it. Trends between faces are barely tested. No measured case had a halogen, a precursor or a large ligand, or was on Mo or a silicide.", "Against 9 binding energies of H, O and small molecules on Ru, Rh and Ir, derived from measurements, the mean absolute error was 0.33 eV (29% of the mean size) in rev-vdW-DF2, 0.49 (43%) in r²SCAN+rVV10, 0.33 (29%) in optB88-vdW and 0.29 (25%) in RPBE. In rev-vdW-DF2, all of them were too strong. RPBE's error is mostly that of NH₃ and two alkanes, which it binds too weakly or not at all. In rev-vdW-DF2, 7 differences between them of over 0.2 eV (0.61 on average) were 25% off, and 100% had the right sign. So rev-vdW-DF2 missed our pass mark (0.2 eV and 25%, with differences under 50% off and 85% right in sign). Trends between faces are barely tested. No measured case had a halogen, a precursor or a large ligand, or was on Mo or a compound."], "this_network": {"fragments": 20, "steps": {"with a saddle": 13, "with no saddle on their lowest proposed path": 3, "with an estimated top": 6, "dropped, since a fragment of theirs falls apart by itself": 2, "left out for want of a value": 2}, "layers": 4, "left_out": ["BH3* + Br* → BH2* + HBr*", "BBr* + H* → HBr* + B*"]}, "how_steps_are_given": "Each functional's list is the reaction energy and the barrier (electronic, in eV), and log10 of the rate constant per second at 200, 300 and 400 °C. All are for the bare face, and count from reactants that lie apart, so crowding changes them. A rate is the constant times each reactant's coverage, and a landing's is for one site at its dose's pressure. The bonds and the prefactor are rev-vdW-DF2's, and the prefactor goes with the electronic barrier at 300 °C. The lists of fastest steps rank only scissions, chosen transfers and desorption, and not additions or most other reverse steps, which may be faster.", "cycle": {"simulation": "rev-vdW-DF2's at 300 °C", "outcome": "self-limited growth, with solid B favoured", "its last cycle's balance for each Mo atom, to two figures, without traces but with side reactions, which an endless supply of gas can make huge": "MoBr4(g) + 2 BH3(g) → Mo(s) + 2 BHBr2(g) + 2 H2(g)", "route": "One closed route along that cycle's net flows, for one unit of Mo. Others run beside it, so its net reaction needn't be the balance.", "net": {"reaction": "MoBr4(g) + 2 BH3(g) → Mo(s) + 2 BHBr2(g) + 2 H2(g)", "electronic energy, and free energy at 200, 300 and 400 °C with each gas at 1 bar, in eV": {"rev-vdW-DF2": [-2.3, -2.81, -2.9, -2.98], "r²SCAN+rVV10": [-1.89, -2.4, -2.49, -2.57], "optB88-vdW": [-1.96, -2.47, -2.56, -2.64], "RPBE": [-1.81, -2.32, -2.4, -2.49]}, "agreement": "The functionals agree on the sign at 300 °C, where they differ by up to 0.50 eV, or 19% of its mean size.", "by_other_methods": {"about": "Enthalpy at 298 K, partly from measurement. The gases and the solid's free atoms are in each method, in Gaussians, with rev-vdW-DF2's vibrations. The atoms condense by their elements' measured enthalpies of sublimation (CRC Handbook, 2000), and a compound forms from its elements in rev-vdW-DF2. It has no spin–orbit coupling, whose lowering of a heavy atom would put deposition further downhill. No rate or simulation uses it. Against the tabulated enthalpies of 12 reductions of gaseous halides and oxides by H₂, the mean absolute error was 0.46 eV (20% of the mean size) in ωB97M-V, 0.55 (23%) in ωB97M(2) and 0.35 (15%) in CCSD(T). So ωB97M-V missed our pass mark (0.5 eV and 15%). On the 26 reactions by which the slabs' methods were checked, the mean absolute error was 0.72 eV (21% of the mean size) in ωB97M-V, 0.85 (25%) in ωB97M(2) and 0.32 (9.4%) in CCSD(T). On the 3 that burn ligands, the mean absolute error was 1.68 eV (2.7% of the mean size) in ωB97M-V, 1.68 (2.7%) in ωB97M(2) and 0.32 (2.1%) in CCSD(T) (on the 1 that gave a value). No scored case had Rh or Ir.", "enthalpy_at_25_°C_eV": {"CCSD(T)": -3.12, "ωB97M-V": -3.17, "ωB97M(2)": -2.79}}}, "doses": [{"dose": "MoBr4", "sum": "MoBr4(g) → Mo(s) + 4 Br*", "steps": [{"step": "MoBr4(g) → MoBr4*", "rev-vdW-DF2": [-6.38, 0.0, 3.6, 3.6, 3.5], "r²SCAN+rVV10": [-6.63, 0.0, 3.6, 3.6, 3.5], "optB88-vdW": [-6.23, 0.0, 3.6, 3.6, 3.5], "RPBE": [-4.08, 0.0, 3.6, 3.6, 3.5]}, {"step": "MoBr4* → MoBr2* + 2 Br*, with no saddle by assumption", "note": "Many starts of MoBr4* fell apart as they relaxed on the learned potential PET-MAD, so the simulation lets it split and rejoin with no saddle, beside any path that has one. DFT didn't test that.", "reaction_energy_eV": {"rev-vdW-DF2": -0.76, "r²SCAN+rVV10": -0.69, "optB88-vdW": -0.8, "RPBE": -1.07}}, {"step": "MoBr2* → MoBr* + Br*", "rev-vdW-DF2": [-0.09, 0.23, 10.0, 10.5, 10.8], "r²SCAN+rVV10": [-0.15, 0.16, 10.8, 11.1, 11.3], "optB88-vdW": [-0.06, 0.29, 9.4, 9.9, 10.3], "RPBE": [-0.02, 0.43, 7.9, 8.7, 9.3], "bonds_at_the_saddle": "Mo–Br 3.33 Å", "log10_prefactor": 12.5}, {"step": "MoBr* → Mo* + Br*", "note": "Its lowest proposed path had no saddle. Any further barrier is the height of a pose on that path over the lowest one.", "rev-vdW-DF2": [-0.31, 0.0, 13.0, 13.1, 13.1], "r²SCAN+rVV10": [-0.32, 0.0, 13.0, 13.1, 13.1], "optB88-vdW": [-0.29, 0.0, 13.0, 13.1, 13.1], "RPBE": [-0.22, 0.0, 12.9, 12.8, 12.7], "log10_prefactor": 13.1}, {"step": "Mo* → Mo(s)", "reaction_energy_eV": {"rev-vdW-DF2": -1.12, "r²SCAN+rVV10": -1.18, "optB88-vdW": -1.03, "RPBE": -0.99}}]}, {"dose": "B2H6", "sum": "2 BH3(g) + 4 Br* → 2 BHBr2(g) + 2 H2(g)", "steps": [{"step": "BH3(g) → BH3*", "times": "2", "rev-vdW-DF2": [-2.97, 0.0, 0.8, 2.4, 3.6], "r²SCAN+rVV10": [-3.18, 0.0, 0.1, 1.9, 3.2], "optB88-vdW": [-2.81, 0.0, 1.4, 2.9, 4.0], "RPBE": [-2.44, 0.0, 1.3, 2.9, 4.0]}, {"step": "BH3* → BH2* + H*", "times": "2", "rev-vdW-DF2": [-0.2, 0.4, 10.1, 10.7, 11.2], "r²SCAN+rVV10": [-0.29, 0.36, 10.5, 11.1, 11.5], "optB88-vdW": [-0.17, 0.42, 9.8, 10.5, 11.0], "RPBE": [-0.19, 0.35, 10.6, 11.1, 11.5], "bonds_at_the_saddle": "B–H 1.78 Å", "log10_prefactor": 14.2}, {"step": "BH2* → BH* + H*", "times": "2", "rev-vdW-DF2": [0.1, 0.41, 9.3, 10.0, 10.5], "r²SCAN+rVV10": [0.04, 0.4, 9.4, 10.1, 10.5], "optB88-vdW": [0.12, 0.42, 9.2, 9.9, 10.4], "RPBE": [0.12, 0.38, 9.6, 10.3, 10.7], "bonds_at_the_saddle": "B–H 1.79 Å", "log10_prefactor": 13.6}, {"step": "BH* + Br* → BHBr*", "times": "2", "rev-vdW-DF2": [0.93, 1.03, 1.8, 3.7, 5.1], "r²SCAN+rVV10": [1.05, 1.12, 0.8, 2.9, 4.4], "optB88-vdW": [0.93, 1.05, 1.6, 3.5, 4.9], "RPBE": [0.79, 0.99, 2.2, 4.0, 5.3], "bonds_at_the_saddle": "B–Br 2.15 Å", "log10_prefactor": 12.8}, {"step": "BHBr* + Br* → BHBr2*", "times": "2", "rev-vdW-DF2": [1.13, 1.14, -0.3, 1.8, 3.3], "r²SCAN+rVV10": [1.25, 1.26, -1.6, 0.7, 2.4], "optB88-vdW": [1.12, 1.13, -0.2, 1.9, 3.4], "RPBE": [1.11, 1.14, -0.3, 1.8, 3.3], "bonds_at_the_saddle": "B–Br 2.14 Å", "log10_prefactor": 11.8}, {"step": "BHBr2* → BHBr2(g)", "times": "2", "rev-vdW-DF2": [2.78, 2.78, -12.0, -7.0, -3.5], "r²SCAN+rVV10": [3.04, 3.04, -14.8, -9.3, -5.4], "optB88-vdW": [2.69, 2.69, -11.1, -6.2, -2.8], "RPBE": [1.74, 1.74, -1.0, 2.1, 4.2], "log10_prefactor": 17.4}, {"step": "2 H* → H2*, with no saddle by assumption", "times": "2", "note": "Many starts of H2* fell apart as they relaxed on the learned potential PET-MAD, so the simulation lets it split and rejoin with no saddle, beside any path that has one. DFT didn't test that.", "reaction_energy_eV": {"rev-vdW-DF2": 1.01, "r²SCAN+rVV10": 1.13, "optB88-vdW": 0.99, "RPBE": 0.95}}, {"step": "H2* → H2(g)", "times": "2", "rev-vdW-DF2": [0.4, 0.4, 10.5, 11.1, 11.6], "r²SCAN+rVV10": [0.49, 0.49, 9.5, 10.3, 10.9], "optB88-vdW": [0.35, 0.35, 11.0, 11.6, 11.9], "RPBE": [0.21, 0.21, 12.6, 12.8, 13.0], "log10_prefactor": 14.7}]}]}, "competing_reactions": {"fastest_steps_of_each_reactant_and_ligand": {"MoBr4*": [{"step": "MoBr4* → MoBr2* + 2 Br*, with no saddle by assumption", "values": "as above"}, {"step": "MoBr4* → MoBr* + 3 Br*", "note": "Its top isn't a converged saddle, but is held where a learned potential's was. In DFT further bonds parted beyond its top. No minimum was found for MoBr3*, whose pieces stand for it.", "rev-vdW-DF2": [-0.85, 0.0, 12.1, 12.1, 12.1], "r²SCAN+rVV10": [-0.84, 0.0, 12.2, 12.1, 12.1], "optB88-vdW": [-0.86, 0.0, 12.1, 12.1, 12.1], "RPBE": [-1.09, 0.0, 12.1, 12.1, 12.1], "log10_prefactor": 12.1}, {"step": "MoBr4* + BH2* → MoBr* + BH2Br* + 2 Br*", "note": "Its top isn't a converged saddle, but is held where a learned potential's was. In DFT further bonds parted beyond its top. No minimum was found for MoBr3*, whose pieces stand for it.", "rev-vdW-DF2": [0.19, 0.68, 4.1, 5.4, 6.3], "r²SCAN+rVV10": [0.33, 0.78, 3.0, 4.5, 5.6], "optB88-vdW": [0.17, 0.72, 3.8, 5.1, 6.1], "RPBE": [-0.13, 0.63, 4.6, 5.8, 6.7], "log10_prefactor": 11.4}, {"step": "MoBr4* → MoBr4(g)", "rev-vdW-DF2": [6.38, 6.38, -49.0, -37.4, -29.2], "r²SCAN+rVV10": [6.63, 6.63, -51.6, -39.5, -31.0], "optB88-vdW": [6.23, 6.23, -47.4, -36.1, -28.1], "RPBE": [4.08, 4.08, -24.5, -17.1, -12.0], "log10_prefactor": 18.7}], "BH3*": [{"step": "BH3* → BH2* + H*", "values": "as above"}, {"step": "BH3* → BH3(g)", "rev-vdW-DF2": [2.97, 2.97, -14.5, -9.0, -5.2], "r²SCAN+rVV10": [3.18, 3.18, -16.7, -10.9, -6.8], "optB88-vdW": [2.81, 2.81, -12.8, -7.6, -4.0], "RPBE": [2.44, 2.44, -8.8, -4.4, -1.3], "log10_prefactor": 17.1}]}, "the_precursor_alone": {"about": "One dose and purge of the precursor on the clean face at 400 °C, in rev-vdW-DF2's simulation.", "gases_given_off_less_taken_up_per_nm2": {"MoBr4(g)": -1.8, "Br2(g)": 0.088}, "left_on_each_nm2": {"Br*": 7.2}, "one_of_its_routes": "MoBr4(g) → Mo(s) + 4 Br*", "steps": [{"step": "MoBr4(g) → MoBr4*", "values": "as above"}, {"step": "MoBr4* → MoBr2* + 2 Br*, with no saddle by assumption", "values": "as above"}, {"step": "MoBr2* → MoBr* + Br*", "values": "as above"}, {"step": "MoBr* → Mo* + Br*", "values": "as above"}, {"step": "Mo* → Mo(s)", "values": "as above"}]}, "by_thermodynamics": {"about": "Each reactant's most favourable overall reaction by itself or with the film, whatever its rate, among the calculated solids and this network's gases, by rev-vdW-DF2's free energy at 300 °C.", "MoBr4": {"reaction": "Mo(s) + MoBr4(g) → 2 MoBr2(s)", "electronic energy, and free energy at 200, 300 and 400 °C with each gas at 1 bar, in eV": {"rev-vdW-DF2": [-2.62, -1.41, -1.17, -0.94], "r²SCAN+rVV10": [-2.61, -1.39, -1.16, -0.92], "optB88-vdW": [-2.76, -1.55, -1.31, -1.08], "RPBE": [-1.09, 0.12, 0.36, 0.59]}, "agreement": "The functionals disagree on the sign at 300 °C, where they differ by up to 1.67 eV, or 167% of its mean size."}, "B2H6": {"reaction": "2 Mo(s) + B2H6(g) → 2 MoB(s) + 3 H2(g)", "electronic energy, and free energy at 200, 300 and 400 °C with each gas at 1 bar, in eV": {"rev-vdW-DF2": [-2.15, -3.48, -3.68, -3.89], "r²SCAN+rVV10": [-2.09, -3.41, -3.61, -3.82], "optB88-vdW": [-1.77, -3.1, -3.3, -3.51], "RPBE": [-1.76, -3.09, -3.29, -3.5]}, "agreement": "The functionals agree on the sign at 300 °C, where they differ by up to 0.39 eV, or 11% of its mean size."}}, "decomposition_in_the_gas": {"method": "Single points in Gaussian bases in our DFT code, on PBE0-D3(BJ) structures, for the single steps that a search with the learned potential OrbMol-v2 found likeliest. Saddles have transition-state theory's rates, and bonds that break without one a ceiling, from rejoining at every collision. The rates are for 10 Pa of the vapour in 100 Pa of N2, and are forward ones alone, so less is lost where the products rejoin. Surfaces, chains and routes of several steps aren't counted, and can be far faster. Against 5 measured rates of silanes' and aluminium alkyls' eliminations at high pressure, the rates were off by a mean factor of 18.1 in ωB97M-V, 19.8 in PBE0-D3(BJ) and 86.0 in r²SCAN-D4. As free-energy barriers, in ωB97M-V, 8 differences between them of over 0.2 eV (0.68 on average) were 29% off, and 100% had the right sign. So ωB97M-V missed our pass mark (tenfold, with differences under 50% off and 85% right in sign). No transition metal's rate was checked, nor the slowing at low pressure. These rates aren't in the simulation.", "MoBr4": {"fastest_at_400_°C": "MoBr4 → MoBr3 + Br", "log10 of a ceiling on the calculated channels' forward rate per second at 200, 300 and 400 °C": {"ωB97M-V": [-12.1, -7.7, -4.7], "PBE0-D3(BJ)": [-14.4, -9.6, -6.3], "r²SCAN-D4": [-16.7, -11.4, -7.8], "ωB97M(2)": [-14.8, -9.8, -6.5], "CCSD(T)": [-13.7, -9.0, -5.8]}}, "B2H6": {"fastest_at_400_°C": "BH3 → BH + H2", "doubts": ["These are the rates of the route through single BH3 alone, and neither the vapour's rate nor a ceiling on it: at 300 °C it's mostly oligomers, which may decompose far faster by themselves.", "The splitting of B2H6 isn't counted as decomposition. In ωB97M-V, under 0.1% of the formula units in 10 Pa are single BH3 at 100 °C, and 12.3% at 400 °C. The total lacks their reactions with each other, and the oligomers' own channels."], "log10 of the calculated channels' forward rate per second at 200, 300 and 400 °C": {"ωB97M-V": [-31.9, -23.5, -17.6], "PBE0-D3(BJ)": [-34.6, -25.7, -19.4], "r²SCAN-D4": [-33.9, -25.1, -19.0], "ωB97M(2)": [-32.9, -24.3, -18.2], "CCSD(T)": [-30.6, -22.4, -16.6]}}}}, "simulated_growth": {"about": "Simulated every 25 °C. Growth is the metal's atoms a nm² in the last cycle, and counts from 0.15. It's unlimited, as in chemical vapour deposition, if it's over 30 or if a dose of the precursor by itself still deposits over a quarter as much after 200 to 1,900 s of it, on the shared steps, which lack any traps or routes that this cycle's add. That deposit may then still be changing, by tenfold or more. What one reactant deposits otherwise is named at about that share, and etching is a net loss of the metal. Such rates assume an endless supply of gas. Self-limited growth needn't be saturated, since the cycle may clear the residues that stop a reactant by itself. A window is where growth is self-limited, the metal's share of the deposit is within 9 at.% of the film's, the precursor doesn't go on depositing with its residues, and no foreign solid is named. One is named only if it's favoured at the end of every dose (in unlimited growth, of the precursor's), among the elements and the incomplete set of compounds, nearly all binary, that were calculated. The face also has to hold over one atom a nm² of each of its foreign elements, even if only in whole ligands, so a solid may be favoured within a window too. Of several, the one that gains most for each of its atoms is named, though another may be more stable. All four functionals put every checked deposition from a halide, a carbonyl or RuO4 too far uphill, by about half of its enthalpy's mean size, so a lack of growth, or etching, may be false even where they agree.", "doubt": "MoBr3 leaves as fast as its vapour pressure in the model allows at 400 °C in r²SCAN+rVV10. That rate is an upper bound, and the pressure can be several powers of ten off, so any etching, onset or end of growth there is unsure. Up to 400 °C the film is etched as MoBr3 in only some functionals (400 °C in RPBE), so that may be their error. At 400 °C that gas's vapour pressure is about 1e-4 Pa in rev-vdW-DF2, 1e-5 Pa in r²SCAN+rVV10, 1e-4 Pa in optB88-vdW and 1e8 Pa in RPBE.", "rev-vdW-DF2": {"outcomes": {"50 to 100 °C": "no growth of Mo, with solid MoB2 favoured", "125 °C": "no growth of Mo, with solid B favoured", "150 to 175 °C": "no growth of Mo, with solid MoB2 favoured", "200 to 275 °C": "self-limited growth, with solid MoB2 favoured", "300 to 500 °C": "self-limited growth, with solid B favoured", "525 to 650 °C": "unlimited growth, with solid B favoured"}, "°C": [100, 150, 200, 250, 300, 350, 400], "Mo in a cycle": [0, 0.0093, 0.17, 1.8, 4.7, 5.0, 5.9], "Mo from the precursor alone": [0, 0, 0, 0, 0, 0.02, 0.054], "at_175_°C_where_the_cycles_give_no_growth": {"left_on_each_nm2": {"BBr*": 16, "B*": 8.2, "MoBr4*": 2.8, "H*": 0.4}, "most_limiting_step": "None was found within a few cycles, but making BHBr* + Br* → BHBr2* ten times faster both ways helps later. Over the last 20 of 200 more cycles the mean growth is 0.07 with that haste, and 0.035 without. No other step was followed so long."}}, "r²SCAN+rVV10": {"outcomes": {"50 to 125 °C": "no growth of Mo, with solid MoB2 favoured", "150 to 175 °C": "no growth of Mo, with solid B favoured", "200 to 225 °C": "no growth of Mo, with solid MoB2 favoured", "250 to 325 °C": "self-limited growth, with solid MoB2 favoured", "350 to 600 °C": "self-limited growth, with solid B favoured", "625 to 650 °C": "unlimited growth, with solid B favoured"}, "°C": [100, 150, 200, 250, 300, 350, 400], "Mo in a cycle": [0, 0, 0.021, 0.29, 1.9, 4.0, 5.1], "Mo from the precursor alone": [0, 0, 0, 0, 0, 0, 0], "at_225_°C_where_the_cycles_give_no_growth": {"left_on_each_nm2": {"BBr*": 14, "B*": 9.9, "MoBr4*": 2.4, "H*": 1.2}, "most_limiting_step": "BHBr* + Br* → BHBr2*, in the dose and purge of B2H6. Its barrier on the bare face is 1.26 eV. Made ten times faster both ways, it raises the growth a few cycles later from 0.084 to 0.13, the most of 6 tried that pile up no residue. Over the last 20 of 200 more cycles the mean growth is 0.15 with that haste, and 0.084 without."}}, "optB88-vdW": {"outcomes": {"50 to 75 °C": "no growth of Mo, with solid MoB2 favoured", "100 to 125 °C": "no growth of Mo, with solid B favoured", "150 to 175 °C": "no growth of Mo, with solid MoB2 favoured", "200 to 250 °C": "self-limited growth, with solid MoB2 favoured", "275 to 500 °C": "self-limited growth, with solid B favoured", "525 to 650 °C": "unlimited growth, with solid B favoured"}, "°C": [100, 150, 200, 250, 300, 350, 400], "Mo in a cycle": [0, 0.024, 0.5, 3.3, 5.0, 5.5, 6.0], "Mo from the precursor alone": [0, 0, 0, 0, 0, 0.0088, 0.022], "at_175_°C_where_the_cycles_give_no_growth": {"left_on_each_nm2": {"BBr*": 18, "B*": 5.7, "MoBr4*": 2.6, "Br*": 0.68}, "most_limiting_step": "BHBr* + Br* → BHBr2*, in the dose and purge of B2H6. Its barrier on the bare face is 1.13 eV. Made ten times faster both ways, it raises the growth a few cycles later from 0.12 to 0.23, the most of 8 tried that pile up no residue. Over the last 20 of 200 more cycles the mean growth is 0.23 with that haste, and 0.12 without."}}, "RPBE": {"outcomes": {"50 to 125 °C": "no growth of Mo, with solid MoB2 favoured", "150 to 200 °C": "self-limited growth, with solid MoB2 favoured", "225 to 350 °C": "self-limited growth, with solid B favoured", "375 °C": "no growth of Mo, with solid B favoured", "400 to 650 °C": "etching, with solid B favoured"}, "°C": [100, 150, 200, 250, 300, 350, 400], "Mo in a cycle": [0.019, 0.27, 1.3, 1.6, 1.9, 0.31, -0.48], "Mo from the precursor alone": [0, 0, 0, 0, 0, -0.1, -1.0], "at_125_°C_where_the_cycles_give_no_growth": {"left_on_each_nm2": {"B*": 19, "Br*": 7.2, "BBr*": 4.8, "H*": 0.13}, "most_limiting_step": "BHBr* + Br* → BHBr2*, in the dose and purge of B2H6. Its barrier on the bare face is 1.14 eV. Made ten times faster both ways, it raises the growth a few cycles later from 0.081 to 0.28, the most of 10 tried that pile up no residue. Over the last 20 of 200 more cycles the mean growth is 0.28 with that haste, and 0.081 without."}}, "rev-vdW-DF2, if every adsorbate crowds every other": {"50 to 225 °C": "no growth of Mo, with solid MoB favoured", "250 to 650 °C": "no growth of Mo, with solid MoB2 favoured"}, "rev-vdW-DF2, if a metal atom can join or leave the film with one halogen, as at a kink": {"50 to 100 °C": "no growth of Mo, with solid MoB2 favoured", "125 °C": "no growth of Mo, with solid B favoured", "150 to 175 °C": "no growth of Mo, with solid MoB2 favoured", "200 to 275 °C": "self-limited growth, with solid MoB2 favoured", "300 to 500 °C": "self-limited growth, with solid B favoured", "525 to 650 °C": "unlimited growth, with solid B favoured"}}, "one_simulated_cycle": {"about": "Cycle 12 of rev-vdW-DF2's simulation at 300 °C, on each nm². Only the largest amounts are given.", "doses": [{"dose": "MoBr4", "gases_given_off_less_taken_up": {"MoBr4(g)": -4.7}, "left_after_its_purge": {"BBr*": 19, "Br*": 7.2, "B*": 5.2}}, {"dose": "B2H6", "gases_given_off_less_taken_up": {"BH3(g)": -9.5, "H2(g)": 9.5, "BHBr2(g)": 9.5, "BH2Br(g)": 0.025}, "left_after_its_purge": {"B*": 24, "Br*": 7.1}}]}, "simulated_window_up_to_400_°C": {"rev-vdW-DF2": "none", "r²SCAN+rVV10": "none", "optB88-vdW": "none", "RPBE": "none", "agreement": "No functional has one.", "rev-vdW-DF2, if every adsorbate crowds every other": "none", "rev-vdW-DF2, if the steps whose tops weren't found have no barrier": "none", "rev-vdW-DF2, if a metal atom can join or leave the film with one halogen, as at a kink": "none", "self-limited growth, without the window's other conditions": {"rev-vdW-DF2": "200 to 400 °C", "r²SCAN+rVV10": "250 to 400 °C", "optB88-vdW": "200 to 400 °C", "RPBE": "150 to 350 °C"}}}